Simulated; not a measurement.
{"film": "amorphous In–Ga–Zn oxide (In:Ga:Zn = 3:2:1)", "defect": "one added Cl", "series": "Added Cl atoms in amorphous In–Ga–Zn oxide (In:Ga:Zn = 3:2:1), from site to site", "method": "Plane-wave PAW DFT in our DFT code, at the one k-point (¼, ¼, ¼) and at the film's own fixed lattice. r²SCAN found the structures, with the middle of a smooth cutoff at 330 eV in the searches and then at 540 eV. HSE06, DD-PBE0 and HISS are single points at those structures, at 510 eV. DD-PBE0 has 1/ε∞ = 0.267 of exact exchange, by the film's calculated ε∞, and HISS is a double range-separated hybrid. An even number of electrons was relaxed without spin, and then tested for a lower magnetic state in r²SCAN, but not in the hybrids. \"HSE06, relaxed\" is no single point, but has each structure converged again in HSE06. At each charge DFT relaxed starting structures about the site. Where a first round of those gave a form of the wanted sort, with an even number of electrons, a learned potential proposed more. The lowest form of that sort was taken, which needn't be the lowest in the cell. Where hops were searched, it then settled, step by step, into any lower minimum that it reaches with its charge kept, either over less than 0.2 eV or, if that minimum is no hop away, by a way no higher than its lowest hop. The film wasn't annealed about it. Only the ion Cl⁻ was searched, between the film's atoms or in the place of an O that it pushes out. The first starts lay within about 3.5 Å of the chosen O, and were followed wherever they relaxed to. A formation energy has the Fermi level at the same method's conduction edge, counts Cl from ½Cl₂ at rest, and has Kumagai and Oba's correction for a charge's images. The edges are from a 2×2×2 mesh through Γ. Electrons that spread over more than a quarter of the atoms are the band's, and give no value. Atoms' charges and spins, lengths and harmonic wavenumbers are r²SCAN's, the last with all but the defect's own atoms held. A free energy adds the ideal gases, those atoms' modes and an O₂'s spin states, less the chosen O's three modes for each O of the film that those atoms include or replace, and no other change in the film's vibrations or edges. To see whether the glass itself had relaxed, each of r²SCAN's forms was undone and relaxed, which can miss a gain. A form one hop away wasn't, and may include one. It's the end of a hop that was recorded, and others may end lower. In, Ga and Zn count as bonded to O, F or N within 2.65, 2.35 and 2.5 Å, and to Cl within 0.35 more. Two anions are bonded within 2.1 Å, or 2.3 with Cl. A metal's count of O leaves out an added O₂. Its bond to O is broken or made if it passes that length by 0.15 Å on both sides. Coordinates are in Å from the middle of the defect's anions, or from the O that has most of a lone hole, as are a form's distances to the chosen site and to other forms. The film's change leaves out any atom that is added or taken out, with its bonds.", "film's_making": "The film is modelled by 8 cubic, periodic and stoichiometric cells of 174 atoms, with no surface and no hydrogen of their own. A learned potential cooled each from a melt, at 10 K/ps from 1,900 to 700 K, at no pressure. r²SCAN relaxed the cells to zero pressure, though a cube keeps a shear stress of about 1 GPa, and aged them: it put a vacancy (neutral, and +2) or a proton at each O, or a hydride beside each metal atom, relaxed, undid that and relaxed again, and kept any form that was over 0.04 eV lower with no O–O or metal–metal bond. A wider search can still find lower ones. A sputtered or ALD film isn't made so, and its structure may differ.", "known_errors": "At 30 sites of ten such defects in three compositions, r²SCAN's search was repeated with up to twice the starts and other random shakes. Of their 55 forms, 51 kept their energy within 0.05 eV. The other four differed by 0.3 to 0.5 eV (20 to 35% of r²SCAN's mean gap), two each way, so a search can miss a lower form. In cells four times as large, relaxed again in r²SCAN at the lower cutoff and with no new search, 55 formation energies moved by 0.13 eV, and 39 levels by 0.12 (root mean squares; both about 9% of that gap). Those of charged added O, of two holes and of two trapped electrons moved by up to 0.5. At the same structures, 16 r²SCAN levels differed in VASP by 0.04 eV, and 47 formation energies by 0.08 (root mean squares; 3 and 6% of that gap).", "lab_check": "No energy or level of this defect in an amorphous film was compared with a measurement, so those and their trends with composition are unchecked. In crystals, the enthalpies of making ZnCl₂, GaCl₃ and InCl₃ from their metals' oxides and Cl₂, with O₂ given off, were compared with measured ones, at 298 K and with r²SCAN's harmonic modes. HSE06's were 0.06 eV off for each Cl (a root mean square; 25% of these small enthalpies), within our bar of 0.2 eV, r²SCAN's 28%, DD-PBE0's 24% and HISS's 9%. HSE06's changes between metals were off by 12% of the measured changes, within our bar of 50%. None has dispersion, which would lower these open crystals, so errors may cancel there. HSE06's gap of amorphous InGaZnO₄ is 21% under measured ones, and DD-PBE0's and HISS's are 8 to 9% over.", "cell": {"atoms": "In36 Ga24 Zn12 O102", "side_Å": 12.99, "film's_density_g/cm³": 6.15}, "site": "cell 3, site 141, an O that was chosen at random, apart from its cell's others", "cell's_gap_eV": {"r²SCAN": 1.45, "HSE06": 2.5, "DD-PBE0": 3.36, "HISS": 3.44, "HSE06, relaxed": 2.59}, "calculated_static_permittivity_in_the_correction": 14.0, "charges": [{"charge": "−1", "starting_structures": "45", "it_is": "a chloride ion", "its_anions": [{"atom": "Cl", "its_metals_(and_how_many_O_each_has)": "In at 2.60 Å (6 O), In at 2.85 Å (5 O)", "Bader_charge_e": -0.68}], "from_the_chosen_site_Å": 5.7, "film's_change": {"furthest_move": "O by 0.96 Å", "move_over_0.5_Å": "5 O and 2 Ga", "bonds_broken": "2 In–O, 3 Ga–O and 1 Zn–O", "bonds_made": "1 In–O, 3 Ga–O and 1 Zn–O"}, "atoms_within_3.5_Å_xyz": "Cl 0.00 0.00 0.00; In 1.99 -1.67 -0.14; O 2.71 0.48 -0.63; In 1.27 1.58 -2.01; Ga -2.59 -1.14 -0.45; Zn 0.01 2.63 1.22; O -1.59 1.73 1.72; O 0.64 -2.45 1.44; O -0.37 0.67 -2.95; O -2.40 -1.37 1.36; O 0.75 2.95 -0.53; O -1.61 -2.10 -1.65; Zn -1.68 0.09 2.63; Zn -0.40 -1.32 -2.85; O -3.02 0.60 -0.83; O 1.39 -1.97 -2.19; Ga -1.11 -2.67 1.60; Ga 2.92 1.09 1.24; O 2.11 0.32 2.75", "its_own_atoms'_wavenumbers_cm⁻¹": [240, 212, 153], "formation_energy_eV": {"r²SCAN": -0.63, "HSE06": -0.44, "DD-PBE0": -0.85, "HISS": -1.04, "HSE06, relaxed": -0.5}, "of_which_the_images'_correction_in_r²SCAN_eV": 0.06, "to_add_for_a_free_energy_eV": {"against": "1 bar of Cl₂"}}], "notes": ["At charge −1, this is the form into which it settled while its hops were searched, 0.31 eV under the first search's lowest in r²SCAN.", "At charge −1, the film doesn't go back once the defect is undone, but in r²SCAN stays 0.10 eV over where it began."], "note_on_the_runs": "A run of rough relaxations has up to four, with the time of all and the steps of the longest.", "run_times": ["rough r²SCAN relaxations of a search, in our DFT code, 15 runs (174 to 175 atoms): 92 to 1,383 s each on 4 vCPUs (AMD EPYC, AMD EPYC 9755, Intel Xeon).", "relaxations with a learned potential, and not DFT (175 atoms): 7 s on one shared H100.", "r²SCAN relaxation and single point, in our DFT code, 5 runs (174 to 175 atoms): 190 to 312 s each on 8 vCPUs (AMD EPYC, Intel Xeon).", "single points in HSE06, DD-PBE0, HISS, with the search for lower states, in our DFT code, 2 runs (175 atoms): 43 to 55 s each on one H100.", "HSE06 relaxation and single point, in our DFT code, 2 runs (175 atoms): 31 to 38 s each on one H100.", "r²SCAN force constants by finite differences, in our DFT code, 3 runs (174 to 175 atoms): 163 to 360 s each on 8 vCPUs (AMD EPYC, Intel Xeon).", "the molecule Cl₂ in each method, with its modes, in our DFT code (2 atoms): 168 s on 8 vCPUs (AMD EPYC).", "rough r²SCAN relaxations of a search, in our DFT code (174 atoms): 66 s on 8 vCPUs (AMD EPYC).", "single points in HSE06, DD-PBE0, HISS, with the search for lower states, in our DFT code (174 atoms): 47 s on one H200.", "HSE06 relaxation and single point, in our DFT code (174 atoms): 20 s on one H200.", "single points in r²SCAN, HSE06, DD-PBE0, HISS, with the search for lower states, in our DFT code (174 atoms): 126 s on one H200.", "single points in HSE06, with the search for lower states, in our DFT code (174 atoms): 36 s on one H200."]}